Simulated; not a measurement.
{"material": "In₀.₀₆₂₅Al₀.₄₃₇₅Ga₀.₅N/In₀.₁₂₅Ga₀.₈₇₅N on GaN(0001)", "family": "junctions of wurtzite nitrides and oxides", "design": {"substrate": "GaN", "face": "0001", "first": "In0.0625Al0.4375Ga0.5N", "second": "In0.125Ga0.875N"}, "junction": "In₀.₀₆₂₅Al₀.₄₃₇₅Ga₀.₅N/In₀.₁₂₅Ga₀.₈₇₅N on GaN(0001)", "substrate": "GaN", "face": "0001", "method": "VASP. Each layer is strained to the substrate's lattice and relaxed in r²SCAN+rVV10. Its band edges are HSE06's, plus the shift that spin–orbit coupling gives the valence edge in r²SCAN. A superlattice of the two, relaxed in r²SCAN, lines them up. An alloy's conduction edge is the centre of its lowest unfolded valley.", "check_against_measurements": {"summary": "Against ten measured wurtzite junctions, all with GaN or ZnO as one side, changes in the barrier for holes were worse than predicting none. That comes from ScAlN on GaN, which missed a second-hand value (Jin et al., 2020, as quoted by Lonergan et al., 2026) by 0.79 eV. Our DFT code gives the same barrier within 0.01, and the cause is unchecked. Scandium was left out of these rules after that was seen. The other nine missed by 0.07 on average, where their measured barriers average only 0.11 and none is over 0.25, so they miss the bar too. Of four barriers for electrons, two came out at about half the measured value, and one at over twice it. Larger barriers are unchecked, and the gaps weren't scored.", "properties": {"barrier for electrons": {"bar": "missed, with only four measured junctions against the six needed, which were 0.18 eV off on barriers that average 0.33", "least_change_taken_as_resolved": "0.35 eV"}, "barrier for holes": {"bar": "missed, with an error in a change of 0.25 eV, or 0.09 without one junction with scandium, where predicting no change has 0.17 and the bar is half of that", "least_change_taken_as_resolved": "0.35 eV"}}, "failed": {"barrier for holes, counting one junction with scandium, which was then left out of the family": "an error in a change of 0.25 eV, against a bar of 0.09 and 0.17 for predicting no change"}}, "limits": "The atoms are at rest and the interfaces abrupt. Each layer is taken as coherent and uniform, whether or not it could be grown so. This method's gaps are mostly too small, by up to about 0.3 eV in cubic III–V compounds, 0.5 in cubic II–VI ones and 0.9 in ZnO, so it can close a narrow gap that is really open. On this polar face the layers' polarisation gives them fields. The barriers are the steps at the interfaces, without those. An alloy's small cell can split its top valence bands without any strain, which lifts its valence edge. The small cell also mixes the valleys, so the conduction edge can lie 0.3 eV above the cell's lowest level, and is then uncertain by about 0.1. The line-up is the mean over two cuts of the alloy's cell, of which the first is shown.", "definition": "A barrier is the step in energy that a carrier meets in passing from the first layer into the second, as the mean of the superlattice's two interfaces. For electrons it is the second layer's conduction edge less the first's, and for holes the first layer's valence edge less the second's.", "barriers_eV": {"HSE06": {"electrons": -0.666, "holes": -0.436}, "HSE06 with spin–orbit coupling": {"electrons": -0.666, "holes": -0.415}}, "alignment_as_calculated": "of type I, with both carriers in the second layer", "fields_along_0001_in_the_superlattices_layers_MV_per_cm": [2.6, -2.7], "first_layer": {"material": "In0.0625Al0.4375Ga0.5N", "cell": "one special quasirandom structure of 32 atoms", "unstrained_a_by_Vegards_law_A": 3.169, "mean_strain_in_plane_percent": 0.41, "strain_along_growth_axis_percent": -0.07, "mean_tensile_stress_in_plane_GPa": 1.9, "mean_bond_lengths_A": {"Al–N": 1.903, "Ga–N": 1.953, "In–N": 2.096}, "band_gap_eV": {"HSE06": 3.832, "HSE06 with spin–orbit coupling": 3.827}, "HSE06_valleys_above_conduction_edge_eV": {"Γ": [0.0], "U": [1.79, 1.78, 1.78], "K": [2.38], "M": [2.59, 2.55, 2.55]}, "r2SCAN_splitting_of_top_two_valence_bands_by_strain_and_the_cells_low_symmetry_eV": 0.009, "structure_before_relaxing": {"cell_A": [[6.364, 0.0, 0.0], [-3.182, 5.511, 0.0], [0.0, 0.0, 10.219]], "symbols": ["In", "N", "Ga", "N", "Al", "N", "Ga", "N", "Al", "N", "Ga", "N", "Al", "N", "Ga", "N", "Al", "N", "Al", "N", "Ga", "N", "Ga", "N", "Al", "N", "Al", "N", "Ga", "N", "Ga", "N"], "positions_A": [[0.0, 1.837, 1.277], [0.0, 1.837, 3.193], [1.591, 0.919, 3.832], [1.591, 0.919, 0.639], [0.0, 1.837, 6.387], [0.0, 1.837, 8.303], [1.591, 0.919, 8.942], [1.591, 0.919, 5.748], [-1.591, 4.593, 1.277], [-1.591, 4.593, 3.193], [0.0, 3.674, 3.832], [0.0, 3.674, 0.639], [-1.591, 4.593, 6.387], [-1.591, 4.593, 8.303], [0.0, 3.674, 8.942], [0.0, 3.674, 5.748], [3.182, 1.837, 1.277], [3.182, 1.837, 3.193], [4.773, 0.919, 3.832], [4.773, 0.919, 0.639], [3.182, 1.837, 6.387], [3.182, 1.837, 8.303], [4.773, 0.919, 8.942], [4.773, 0.919, 5.748], [1.591, 4.593, 1.277], [1.591, 4.593, 3.193], [3.182, 3.674, 3.832], [3.182, 3.674, 0.639], [1.591, 4.593, 6.387], [1.591, 4.593, 8.303], [3.182, 3.674, 8.942], [3.182, 3.674, 5.748]]}, "structure_after_relaxing": {"cell_A": [[6.364, 0.0, 0.0], [-3.182, 5.511, 0.0], [0.0, 0.0, 10.237]], "symbols": ["In", "N", "Ga", "N", "Al", "N", "Ga", "N", "Al", "N", "Ga", "N", "Al", "N", "Ga", "N", "Al", "N", "Al", "N", "Ga", "N", "Ga", "N", "Al", "N", "Al", "N", "Ga", "N", "Ga", "N"], "positions_A": [[0.004, 1.84, 1.283], [-0.032, 1.819, 3.396], [1.609, 0.905, 3.87], [1.722, 0.845, 0.629], [-0.008, 1.832, 6.369], [-0.004, 1.835, 8.29], [1.603, 0.904, 8.915], [1.565, 0.892, 5.824], [-1.58, 4.599, 1.266], [-1.618, 4.577, 3.171], [-0.003, 3.697, 3.87], [0.002, 3.825, 0.629], [-1.603, 4.586, 6.375], [-1.609, 4.582, 8.264], [-0.006, 3.692, 8.915], [-0.036, 3.665, 5.824], [3.185, 1.824, 1.276], [3.216, 1.85, 3.199], [4.756, 0.909, 3.856], [4.647, 0.846, 0.636], [3.186, 1.852, 6.369], [3.183, 1.853, 8.312], [4.758, 0.91, 8.931], [4.793, 0.93, 5.748], [1.581, 4.602, 1.276], [1.619, 4.616, 3.199], [3.184, 3.676, 3.79], [3.182, 3.674, 0.72], [1.606, 4.589, 6.369], [1.605, 4.586, 8.312], [3.185, 3.676, 8.976], [3.219, 3.696, 5.694]]}}, "second_layer": {"material": "In0.125Ga0.875N", "cell": "one special quasirandom structure of 32 atoms", "unstrained_a_by_Vegards_law_A": 3.227, "mean_strain_in_plane_percent": -1.39, "strain_along_growth_axis_percent": 0.8, "mean_tensile_stress_in_plane_GPa": -6.1, "mean_bond_lengths_A": {"Ga–N": 1.944, "In–N": 2.089}, "band_gap_eV": {"HSE06": 2.729, "HSE06 with spin–orbit coupling": 2.746}, "HSE06_valleys_above_conduction_edge_eV": {"Γ": [0.0], "U": [2.35, 2.32, 2.35], "K": [3.23], "M": [3.54, 3.53, 3.54]}, "r2SCAN_splitting_of_top_two_valence_bands_by_strain_and_the_cells_low_symmetry_eV": 0.017, "structure_before_relaxing": {"cell_A": [[6.364, 0.0, 0.0], [-3.182, 5.511, 0.0], [0.0, 0.0, 10.585]], "symbols": ["In", "N", "Ga", "N", "Ga", "N", "Ga", "N", "Ga", "N", "In", "N", "Ga", "N", "Ga", "N", "Ga", "N", "Ga", "N", "Ga", "N", "Ga", "N", "Ga", "N", "Ga", "N", "Ga", "N", "Ga", "N"], "positions_A": [[0.0, 1.837, 1.323], [0.0, 1.837, 3.308], [1.591, 0.919, 3.969], [1.591, 0.919, 0.662], [0.0, 1.837, 6.616], [0.0, 1.837, 8.6], [1.591, 0.919, 9.262], [1.591, 0.919, 5.954], [-1.591, 4.593, 1.323], [-1.591, 4.593, 3.308], [0.0, 3.674, 3.969], [0.0, 3.674, 0.662], [-1.591, 4.593, 6.616], [-1.591, 4.593, 8.6], [0.0, 3.674, 9.262], [0.0, 3.674, 5.954], [3.182, 1.837, 1.323], [3.182, 1.837, 3.308], [4.773, 0.919, 3.969], [4.773, 0.919, 0.662], [3.182, 1.837, 6.616], [3.182, 1.837, 8.6], [4.773, 0.919, 9.262], [4.773, 0.919, 5.954], [1.591, 4.593, 1.323], [1.591, 4.593, 3.308], [3.182, 3.674, 3.969], [3.182, 3.674, 0.662], [1.591, 4.593, 6.616], [1.591, 4.593, 8.6], [3.182, 3.674, 9.262], [3.182, 3.674, 5.954]]}, "structure_after_relaxing": {"cell_A": [[6.364, 0.0, 0.0], [-3.182, 5.511, 0.0], [0.0, 0.0, 10.58]], "symbols": ["In", "N", "Ga", "N", "Ga", "N", "Ga", "N", "Ga", "N", "In", "N", "Ga", "N", "Ga", "N", "Ga", "N", "Ga", "N", "Ga", "N", "Ga", "N", "Ga", "N", "Ga", "N", "Ga", "N", "Ga", "N"], "positions_A": [[-0.0, 1.828, 1.326], [-0.0, 1.738, 3.425], [1.599, 0.904, 4.005], [1.693, 0.876, 0.579], [0.0, 1.809, 6.657], [0.0, 1.827, 8.619], [1.611, 0.916, 9.232], [1.597, 0.903, 5.971], [-1.595, 4.608, 1.275], [-1.681, 4.654, 3.225], [0.0, 3.714, 4.041], [0.0, 3.783, 0.592], [-1.615, 4.591, 6.662], [-1.61, 4.591, 8.602], [-0.0, 3.689, 9.224], [-0.0, 3.672, 6.148], [3.182, 1.829, 1.317], [3.182, 1.833, 3.306], [4.765, 0.904, 4.005], [4.671, 0.876, 0.579], [3.182, 1.84, 6.606], [3.182, 1.848, 8.557], [4.753, 0.916, 9.232], [4.767, 0.903, 5.971], [1.595, 4.608, 1.275], [1.681, 4.654, 3.225], [3.182, 3.686, 3.942], [3.182, 3.664, 0.644], [1.615, 4.591, 6.662], [1.61, 4.591, 8.602], [3.182, 3.664, 9.265], [3.182, 3.675, 5.924]]}}, "superlattice_before_relaxing": {"cell_A": [[6.364, 0.0, 0.0], [-3.182, 5.511, 0.0], [0.0, 0.0, 31.224]], "symbols": ["In", "N", "Ga", "N", "Al", "N", "Ga", "N", "Al", "N", "Ga", "N", "Al", "N", "Ga", "N", "Al", "N", "Al", "N", "Ga", "N", "Ga", "N", "Al", "N", "Al", "N", "Ga", "N", "Ga", "N", "In", "N", "Ga", "N", "Al", "N", "Ga", "N", "Al", "N", "Al", "N", "Al", "N", "Al", "N", "In", "N", "Ga", "N", "Ga", "N", "Ga", "N", "Ga", "N", "In", "N", "Ga", "N", "Ga", "N", "Ga", "N", "Ga", "N", "Ga", "N", "Ga", "N", "Ga", "N", "Ga", "N", "Ga", "N", "Ga", "N", "In", "N", "Ga", "N", "Ga", "N", "In", "N", "Ga", "N", "Ga", "N", "Ga", "N", "Ga", "N"], "positions_A": [[0.004, 1.84, 1.283], [-0.032, 1.819, 3.396], [1.609, 0.905, 3.87], [1.722, 0.845, 0.629], [-0.008, 1.832, 6.369], [-0.004, 1.835, 8.29], [1.603, 0.904, 8.915], [1.565, 0.892, 5.824], [-1.58, 4.599, 1.266], [-1.618, 4.577, 3.171], [-0.003, 3.697, 3.87], [0.002, 3.825, 0.629], [-1.603, 4.586, 6.375], [-1.609, 4.582, 8.264], [-0.006, 3.692, 8.915], [-0.036, 3.665, 5.824], [3.185, 1.824, 1.276], [3.216, 1.85, 3.199], [4.756, 0.909, 3.856], [4.647, 0.846, 0.636], [3.186, 1.852, 6.369], [3.183, 1.853, 8.312], [4.758, 0.91, 8.931], [4.793, 0.93, 5.748], [1.581, 4.602, 1.276], [1.619, 4.616, 3.199], [3.184, 3.676, 3.79], [3.182, 3.674, 0.72], [1.606, 4.589, 6.369], [1.605, 4.586, 8.312], [3.185, 3.676, 8.976], [3.219, 3.696, 5.694], [0.004, 1.84, 11.52], [-0.032, 1.819, 13.632], [1.609, 0.905, 14.106], [1.722, 0.845, 10.865], [-1.58, 4.599, 11.503], [-1.618, 4.577, 13.408], [-0.003, 3.697, 14.106], [0.002, 3.825, 10.865], [3.185, 1.824, 11.512], [3.216, 1.85, 13.435], [4.756, 0.909, 14.092], [4.647, 0.846, 10.873], [1.581, 4.602, 11.512], [1.619, 4.616, 13.435], [3.184, 3.676, 14.026], [3.182, 3.674, 10.957], [0.0, 1.828, 16.681], [0.0, 1.738, 18.779], [1.599, 0.904, 19.36], [1.693, 0.876, 15.934], [0.0, 1.809, 22.012], [0.0, 1.827, 23.974], [1.611, 0.916, 24.587], [1.597, 0.903, 21.325], [-1.595, 4.608, 16.63], [-1.681, 4.654, 18.58], [0.0, 3.714, 19.396], [0.0, 3.783, 15.947], [-1.615, 4.591, 22.017], [-1.61, 4.591, 23.957], [-0.0, 3.689, 24.579], [0.0, 3.672, 21.503], [3.182, 1.829, 16.672], [3.182, 1.833, 18.66], [4.765, 0.904, 19.36], [4.671, 0.876, 15.934], [3.182, 1.84, 21.961], [3.182, 1.848, 23.912], [4.753, 0.916, 24.587], [4.767, 0.903, 21.325], [1.595, 4.608, 16.63], [1.681, 4.654, 18.58], [3.182, 3.686, 19.297], [3.182, 3.664, 15.999], [1.615, 4.591, 22.017], [1.61, 4.591, 23.957], [3.182, 3.664, 24.62], [3.182, 3.675, 21.279], [0.0, 1.828, 27.261], [0.0, 1.738, 29.359], [1.599, 0.904, 29.939], [1.693, 0.876, 26.513], [-1.595, 4.608, 27.21], [-1.681, 4.654, 29.16], [0.0, 3.714, 29.976], [0.0, 3.783, 26.526], [3.182, 1.829, 27.252], [3.182, 1.833, 29.24], [4.765, 0.904, 29.939], [4.671, 0.876, 26.513], [1.595, 4.608, 27.21], [1.681, 4.654, 29.16], [3.182, 3.686, 29.877], [3.182, 3.664, 26.578]]}, "superlattice_after_relaxing": {"cell_A": [[6.364, 0.0, 0.0], [-3.182, 5.511, 0.0], [0.0, 0.0, 31.224]], "symbols": ["In", "N", "Ga", "N", "Al", "N", "Ga", "N", "Al", "N", "Ga", "N", "Al", "N", "Ga", "N", "Al", "N", "Al", "N", "Ga", "N", "Ga", "N", "Al", "N", "Al", "N", "Ga", "N", "Ga", "N", "In", "N", "Ga", "N", "Al", "N", "Ga", "N", "Al", "N", "Al", "N", "Al", "N", "Al", "N", "In", "N", "Ga", "N", "Ga", "N", "Ga", "N", "Ga", "N", "In", "N", "Ga", "N", "Ga", "N", "Ga", "N", "Ga", "N", "Ga", "N", "Ga", "N", "Ga", "N", "Ga", "N", "Ga", "N", "Ga", "N", "In", "N", "Ga", "N", "Ga", "N", "In", "N", "Ga", "N", "Ga", "N", "Ga", "N", "Ga", "N"], "positions_A": [[0.005, 1.793, 1.291], [-0.031, 1.821, 3.401], [1.61, 0.918, 3.886], [1.741, 0.825, 0.622], [-0.008, 1.842, 6.377], [-0.004, 1.842, 8.288], [1.6, 0.91, 8.922], [1.565, 0.9, 5.831], [-1.592, 4.597, 1.311], [-1.635, 4.59, 3.201], [-0.002, 3.704, 3.863], [0.008, 3.819, 0.808], [-1.6, 4.592, 6.382], [-1.606, 4.59, 8.264], [-0.007, 3.696, 8.922], [-0.036, 3.671, 5.817], [3.19, 1.824, 1.273], [3.221, 1.861, 3.197], [4.76, 0.92, 3.876], [4.634, 0.823, 0.617], [3.186, 1.856, 6.386], [3.182, 1.857, 8.319], [4.761, 0.917, 8.933], [4.793, 0.94, 5.758], [1.602, 4.6, 1.323], [1.639, 4.63, 3.228], [3.186, 3.68, 3.824], [3.185, 3.673, 0.675], [1.602, 4.595, 6.376], [1.603, 4.592, 8.311], [3.186, 3.684, 8.972], [3.22, 3.698, 5.714], [0.001, 1.845, 11.541], [-0.037, 1.823, 13.658], [1.632, 0.904, 14.077], [1.716, 0.851, 10.866], [-1.585, 4.601, 11.497], [-1.63, 4.574, 13.394], [-0.002, 3.723, 14.093], [-0.0, 3.826, 10.865], [3.185, 1.835, 11.496], [3.217, 1.866, 13.399], [4.73, 0.904, 14.069], [4.65, 0.852, 10.867], [1.585, 4.605, 11.502], [1.627, 4.616, 13.41], [3.179, 3.673, 14.031], [3.182, 3.681, 10.938], [-0.02, 1.814, 16.667], [-0.004, 1.733, 18.775], [1.595, 0.904, 19.354], [1.698, 0.862, 15.994], [-0.0, 1.807, 22.001], [0.001, 1.823, 23.966], [1.61, 0.913, 24.572], [1.596, 0.901, 21.323], [-1.617, 4.597, 16.665], [-1.693, 4.646, 18.608], [0.0, 3.707, 19.386], [-0.006, 3.794, 16.023], [-1.613, 4.589, 22.008], [-1.606, 4.589, 23.95], [0.001, 3.682, 24.566], [-0.001, 3.668, 21.498], [3.182, 1.837, 16.683], [3.182, 1.835, 18.673], [4.765, 0.903, 19.361], [4.646, 0.859, 15.931], [3.181, 1.834, 21.957], [3.183, 1.842, 23.908], [4.756, 0.913, 24.572], [4.767, 0.9, 21.328], [1.604, 4.606, 16.653], [1.688, 4.651, 18.599], [3.178, 3.68, 19.319], [3.176, 3.664, 15.954], [1.611, 4.588, 22.011], [1.608, 4.588, 23.952], [3.183, 3.661, 24.597], [3.18, 3.67, 21.294], [0.003, 1.821, 27.263], [0.006, 1.736, 29.383], [1.63, 0.894, 29.898], [1.692, 0.874, 26.503], [-1.597, 4.601, 27.18], [-1.689, 4.649, 29.128], [0.006, 3.738, 29.925], [0.002, 3.772, 26.519], [3.185, 1.831, 27.218], [3.187, 1.846, 29.2], [4.745, 0.893, 29.896], [4.678, 0.874, 26.502], [1.603, 4.6, 27.178], [1.699, 4.649, 29.123], [3.186, 3.686, 29.871], [3.185, 3.66, 26.551]]}, "run_times": ["r²SCAN+rVV10 relaxation of a strained layer in VASP, 2 runs (32 atoms): 1,691 to 1,709 s each on 16 vCPUs (AMD EPYC, Intel Xeon).", "r²SCAN and HSE06 levels of a strained layer in VASP, 2 runs (32 atoms): 1,719 to 4,458 s each on 16 vCPUs (AMD EPYC).", "r²SCAN levels of a strained layer, without and with spin–orbit coupling, in VASP, 2 runs (32 atoms): 787 to 1,042 s each on 16 vCPUs (AMD EPYC).", "r²SCAN relaxation of the superlattice in VASP, 3 runs (96 atoms): 3,142 to 5,034 s each on 60 vCPUs (AMD EPYC)."]}